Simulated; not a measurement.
{"formula": "Ba3CdRe2O9", "space_group": "P-3m1", "property": "band gap", "method": {"name": "HSE06, without phonons or spin–orbit coupling", "program": "dft", "known_error": "In our one test on a magnet of a 4d or 5d metal HSE06's gap was about 2 eV wider than the measured one, and in 44 magnetic insulators of 3d metals it missed by 0.7 eV on average."}, "notes": ["Whether the gap is direct is judged in the zone of the magnetic cell, which is twice as large as the crystal's primitive cell and folds its bands.", "HSE06 with spin–orbit coupling isn't set up here for magnets.", "Spin–orbit coupling, which is left out, may change this gap.", "An atomic sphere holds only a third to three quarters of a 4d or 5d ion's spin.", "The remaining notes are on the crystal's structure and ground state.", "The ground state's band edges weren't searched for again with spin–orbit coupling, so its gap with that may be too wide. The ground state's two gaps alone don't show whether spin–orbit coupling has inverted the bands.", "The magnetic orders were compared without spin–orbit coupling, which is strong on Re, and can change which is lowest.", "r²SCAN can choose the wrong magnetic order, or give one to a crystal that really has none."], "caution": "Some of these results are doubtful; see the notes after them.", "values": {"band_gap_eV": 1.25, "gap_type": "indirect, but nearly direct", "least_direct_gap_eV": 1.27, "band_gap_with_spin_orbit_eV": null, "sizes_of_the_largest_moments_within_atomic_spheres_μB": {"Re": 0.79, "O": 0.11}}, "structure": {"cell": {"a": 5.818, "c": 7.158}, "sites": [["Ba", "1a", 0, 0, 0], ["Ba", "2d", "1/3", "2/3", 0.3428], ["Cd", "1b", 0, 0, 0.5], ["Re", "2d", "1/3", "2/3", 0.8438], ["O", "3e", 0.5, 0, 0], ["O", "6i", 0.1783, 0.8217, 0.6881]], "relaxed_in": "r²SCAN", "starting_structure": "a calculated one from the Alexandria database"}, "ground_state": {"method": "r²SCAN", "program": "dft", "energy_above_hull_meV_per_atom": 13, "band_gap_eV": 0.18, "band_gap_with_spin_orbit_eV": 0.19, "magnetic_order": "antiferromagnetic"}, "notes_on_the_results": {"notes": ["HSE06's state is the lower of two that were found with the d or f orbitals filled differently, by 3 meV per atom.", "HSE06 can hold up moments and open a false gap in a compound of a 4d or 5d metal that is really a metal, as many ruthenates and molybdates are.", "The remaining notes are on the crystal's structure and ground state.", "In its magnetic order, a distortion strains the crystal by up to 1.5% and shifts atoms by up to 0.02 Å, which is averaged out in the structure that is given."]}, "run_times": {"this_property": ["HSE06 single point with band energies (30 atoms, 30 k-points, bands at 7 k-points, spin-polarised): 1.9 min on 16 vCPUs (Intel Xeon).", "HSE06 single point with band energies, 2 runs (30 atoms, 30 k-points, bands at 7 k-points, spin-polarised): 2.2 to 2.6 min each on 32 vCPUs (Intel Xeon).", "PBEsol+U single point, 2 runs (30 atoms, 9 k-points, spin-polarised): 10 to 14 s each on 4 vCPUs (Intel Xeon).", "PBEsol+U search for the lowest filling of the orbitals (30 atoms, 9 k-points, spin-polarised, light settings): 5.0 min on 4 vCPUs (Intel Xeon).", "Together these used 3.4 vCPU-hours."]}}